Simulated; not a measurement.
{"formula": "FrTl5F6", "space_group": "C2/m", "property": "relaxed structure and formation energy", "method": {"name": "r²SCAN", "program": "our DFT code", "known_error": "On oxides and halides in our tests, it missed measured formation enthalpies by 0.07 eV per atom and volumes by 1% on average."}, "notes": ["A learned potential took the relaxation's first steps, and DFT finished it. No distortion of lower symmetry was looked for, except any that an order of spins or orbitals brings, so the crystal may be unstable against one.", "The values with spin–orbit coupling rest on a further run, with no atom moved. All the others leave it out. In our tests on six compounds, our DFT code and VASP differed by 0.01 eV per atom on average in the coupling's effect on the formation energy.", "The hull is built from a list of measured and predicted phases of these elements, in the same method. Most of those were relaxed by a learned potential and then loosely by DFT, which in a few left the potential's cell as it was.", "A label such as Tl1 counts that element's sites, in the structure's order.", "The formation energy is relative to bcc Fr (a calculated form, as the solid has never been made), hcp Tl and F₂ molecules.", "Our list of phases has no other structure of this formula, so none was compared.", "Nearly all the compounds of Fr from which the hull is built are copies of like elements' compounds, so a missing competing phase is likelier than usual.", "Francium has no stable isotope, so this crystal is radioactive.", "Without spin–orbit coupling, the gap in r²SCAN of a halide of Tl or Pb is typically about 10% too narrow.", "With spin–orbit coupling a gap in r²SCAN is usually too narrow, so it needn't be nearer the real one than the gap without."], "structure": {"cell": {"a": 7.014, "b": 12.009, "c": 6.941, "beta": 107.4}, "sites": [["Fr", "2a", 0, 0, 0], ["Tl", "2d", 0, 0.5, 0.5], ["Tl", "4g", 0, 0.3324, 0], ["Tl", "4h", 0, 0.1733, 0.5], ["F", "4i", 0.3226, 0, 0.8055], ["F", "8j", 0.215, 0.3227, 0.7117]], "relaxed_in": "r²SCAN", "before_relaxation": {"source": "a guess, made by putting other elements into another crystal's structure, with its cell estimated from like compounds, by learned potentials and a fit to DFT's volumes", "space_group": "C2/m", "cell": {"a": 6.983, "b": 12.061, "c": 6.905, "beta": 108.01}, "sites": [["Fr", "2a", 0, 0, 0], ["Tl", "2d", 0, 0.5, 0.5], ["Tl", "4g", 0, 0.3323, 0], ["Tl", "4h", 0, 0.1706, 0.5], ["F", "4i", 0.3127, 0, 0.7999], ["F", "8j", 0.2195, 0.3237, 0.7153]]}}, "values": {"formation_energy_eV_per_atom": -1.982, "energy_above_hull_meV_per_atom": 48, "band_gap_eV": 3.34, "gap_is_direct": false, "least_direct_gap_eV": 3.54, "density_g_per_cm3": 8.09, "volume_Å3_per_atom": 23.25, "magnetic_order": "none", "formation_energy_with_spin_orbit_eV_per_atom": -1.909, "band_gap_with_spin_orbit_eV": 3.17, "least_direct_gap_with_spin_orbit_eV": 3.37, "dimensions_of_bonding": 3, "is_polar": false, "nearest_neighbours_Å": {"Tl–F": 2.52, "Fr–F": 2.96}, "neighbours": {"Fr": "6 F (2 at 2.96 and 4 at 3.18 Å) [FrF₆ octahedron, angles 82 to 98°]", "Tl1": "6 F at 2.76 Å [TlF₆ octahedron, angles 79 to 101°]", "Tl2": "6 F (2 at 2.53, 2 at 2.84 and 2 at 3.01 Å, the nearest two 75° apart)", "Tl3": "4 F (2 at 2.52 and 2 at 2.81 Å) [TlF₄, with angles of 84, 89, 94 and 178°; 2 more F at 3.33 Å]", "F1": "3 Tl (2 at 2.53 and 1 at 2.76 Å) and 1 Fr at 2.96 Å", "F2": "5 Tl at 2.52 to 3.01 Å and 1 Fr at 3.18 Å"}, "shortest_distances_of_other_pairs_Å": {"Tl–Tl": 3.92, "Fr–Tl": 3.99}, "lowest_mixture_of_other_formulas": [{"formula": "TlF", "space_group": "Pbcm", "share_of_atoms": 0.75, "formation_energy_eV_per_atom": -1.882, "structure_is_from": "the Materials Project"}, {"formula": "Fr2TlF3", "space_group": "Cmcm", "share_of_atoms": 0.25, "formation_energy_eV_per_atom": -2.475, "structure_is_by_analogy": true}], "energy_above_that_mixture_meV_per_atom": 48}, "notes_on_the_results": {"notes": ["Through its 6 F, Tl1 shares edges with 6 Tl, and corners with 8 Tl (Tl–F–Tl 94 to 168°). Through its 6 F, Tl2 shares edges with 7 Tl, and corners with 6 Tl (Tl–F–Tl 96 to 168°). Through its 4 F, Tl3 shares edges with 5 Tl, and corners with 6 Tl (Tl–F–Tl 94 to 167°). That count leaves out Fr.", "The relaxed crystal is itself among the listed phases, one built by analogy with a form of CsTl₅F₆.", "No moments survive from a start with parallel spins.", "The band gap is indirect, from the zone-boundary point k = (0.5, 0.5, −0.5) to the zone-boundary point k = (0, 1, 0). The least direct gap lies at the zone-boundary point k = (0, 1, 0). Here k is in the reciprocal axes of the conventional cell."]}, "run_times": {"relaxation_and_ground_state": ["The learned potential PET-MAD, first guess at the structure, which DFT may not use (12 atoms): 16 s on 4 vCPUs (AMD EPYC).", "Our DFT code, r²SCAN single point, 3 runs (12 atoms): from 9 s (3×3×3 k-mesh) to 54 s (32 k-points, spin-polarised) on 4 vCPUs (Intel Xeon), summing to 93 s.", "Our DFT code, r²SCAN relaxation (12 atoms, 32 k-points, 7 steps): 89 s on 4 vCPUs (Intel Xeon).", "Our DFT code, r²SCAN single point with band energies (12 atoms, 36 k-points, bands at 66 k-points): 10 s on 16 vCPUs (Intel Xeon).", "Our DFT code, r²SCAN single point with band energies (12 atoms, 36 k-points, bands at 26 k-points): 28 s on 4 vCPUs (Intel Xeon).", "Our DFT code, r²SCAN+SOC single point with band energies, 2 runs (12 atoms, 3×3×3 k-mesh): 28 s (bands at 11 k-points) and 4.1 min (with a search for the band edges over many further k-points) on 16 vCPUs (Intel Xeon).", "Together these used 90 vCPU-minutes."]}}